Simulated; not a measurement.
{"formula": "Ca2MnO3", "space_group": "I4/mmm", "property": "magnetic ground state among collinear orders", "method": {"name": "r²SCAN+U (U = 1.7 eV on Mn)", "program": "dft", "known_error": "On oxides and halides with a U in our tests, it told rightly whether a magnet has a net moment or is an antiferromagnet in 158 of 184, missed measured ordered moments by 0.3 μB on average, and gave an order to 10 of 11 that really have none. Its competing phases and elements may have used any of our builds. Put on one zero, their energies agreed within 0.13 meV per atom in nine of ten, but about one magnetic run in fifty ended in another state."}, "notes": ["The moments are spins alone, and a site's is that within a sphere whose radius is about 0.4 of its atom's shortest bond.", "In our tests on oxides of divalent Mn or Ni, the gap in r²SCAN with a U was mostly too narrow, by up to 1.8 eV."], "caution": "Some of these results are doubtful; see the notes after them.", "values": {"magnetic_order": "antiferromagnetic", "kind_of_order_is_decided_in_this_method": true, "net_moment_μB_per_formula_unit": 0.0, "site_moments_μB": {"Mn": [4.28, -4.28]}, "list_of_orders": [{"order": "the ground state's order (spins opposed in half of the Mn–Mn pairs at 3.33 Å, all at 4.71 Å and half at 7.35 Å)", "energy_meV_per_magnetic_atom": -24}, {"order": "spins opposed in half of the Mn–Mn pairs at 3.33 Å, half at 4.71 Å and 1/4 at 7.35 Å", "energy_meV_per_magnetic_atom": -14.8}, {"order": "spins opposed in all of the Mn–Mn pairs at 3.33 Å, none at 4.71 Å and half at 7.35 Å", "energy_meV_per_magnetic_atom": -8.6}, {"order": "spins opposed in none of the Mn–Mn pairs at 3.33 Å, none at 4.71 Å and all at 7.35 Å", "energy_meV_per_magnetic_atom": -0.4}, {"order": "parallel spins", "energy_meV_per_magnetic_atom": 0}]}, "structure": {"cell": {"a": 3.329, "c": 13.907}, "sites": [["Ca", "4e", 0, 0, 0.3374], ["Mn", "2a", 0, 0, 0], ["O", "2b", 0, 0, 0.5], ["O", "4e", 0, 0, 0.1608]], "relaxed_in": "r²SCAN+U (U = 1.7 eV on Mn)", "starting_structure": "a calculated one from the Materials Project"}, "ground_state": {"method": "r²SCAN+U", "program": "dft", "energy_above_hull_meV_per_atom": 27}, "notes_on_the_results": {"notes": ["By their coarse meshes of k-points, the list's energies can be several meV off.", "Spins are opposed in half of the Mn–Mn pairs at 3.33 Å and in all at 4.71 Å. The spins form alternating (101) layers, 3.2 Å apart. The pairs that O bridges at over 140° are Mn–O–Mn at 4.71 Å (180°), all opposed.", "This is the lowest state found from five collinear starts. The list's distances and energies, per Mn, are from rougher runs with fewer k-points, on the structure relaxed from parallel spins. With the two compared states relaxed and with the full k-points, this state lies 24 meV per Mn below parallel spins."]}}